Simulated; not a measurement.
{"material": "amorphous SiO₂/largely crystalline HfO₂ with an oxide layer of 50% B and 50% Sc, at 10.9×10¹⁴ cations/cm²", "family": "thinner and thicker dipole layers between amorphous silica and largely crystalline hafnia", "design": {"dopant": "Sc", "codopant": "B", "share": 50, "cations": 12}, "added_cations_1e14_per_cm2": {"B": 5.44, "Sc": 5.44}, "method": "Learned potentials made this structure. NEP89 quenched the two films, and PET-MAD relaxed them, and then, with every mass set to 25 u, melted the middle of the stack at 5000 K, held it at 3200 K for 4.5 ps, cooled it to 1400 K in 9 ps and then to 100 K, and relaxed it. r²SCAN at 500 eV (PAW, Γ point, dipole correction) then relaxed it for up to 12 steps, towards 0.12 eV/Å. Atoms tagged 0 stayed where the potentials put them, and those tagged 2 moved as one body. The undoped stacks' and crystalline oxides' values were calculated beforehand in the DFT code, with the same PAW files. A threshold shift is the vacuum step of a blank, which is the same stack with a layer of HfO₂, less this stack's. The blank's layer has as many cations as this one. What HSE06 adds to the blank is taken from a blank with eight. No cell was tested for whether bonds still join the silica to the hafnia.", "check_against_measurements": "At this dose the method failed its check. With La, Al and Y, mean shifts from the blank were 0.37 V off, where predicting no shift gives 0.29, though the three came out in the measured order. From the stack with no layer, which wasn't the check's zero, they were 0.20 V off. The measured values were interpolated or scaled from other doses, and the other elements and quantities are unchecked at this one. No measured shift was compared for B. Measured with Sc alone, in other stacks: −0.05 V for a whole film of its oxide, with fixed charge taken out (Adachi et al., ECS Transactions 11(4), 157, 2007).", "limits": "There is no silicon channel, gate metal or fixed charge, and the layer was put at the interface by hand. The potentials have no explicit long-range electrostatics. PET-MAD's energies favour large dipoles more than r²SCAN's do, so it probably exaggerates differences between layers. The slab's free faces can set its gap. The melt's height is fixed by an assumed volume for each oxide, which the added thickness mostly repeats.", "note": "This is one small glass. Its step scatters from glass to glass by 0.6 to 1.2 V, depending on the layer, so only the mean of many is a prediction. A state's shares are as the DFT code divides it among the atoms, and another division would give other shares.", "zero_of_the_shifts": "The blank only adds HfO₂ to HfO₂, which should shift nothing, yet its vacuum step lies 0.41 ± 0.05 V from that of the stack with no layer, for an unknown cause. So the zero of these shifts is unsure by about that much, and those from the blank were mostly more negative than the measured ones. This layer's mean shift is negative from the blank and positive from the stack with no layer, so the calculation doesn't show which way it moves a threshold.", "threshold_shift_of_all_cells_V": {"mean": -0.246, "standard_error": 0.081, "cells": 127, "mean_from_the_stack_with_no_layer": 0.161}, "r2SCAN": {"vacuum_step_hafnia_less_silica_eV": -1.131, "slab_gap_eV": 4.103, "highest_filled_state_shares": {"Si": 0.01, "O": 0.93, "Hf": 0.01, "Sc": 0.03, "B": 0.02}, "lowest_empty_state_shares": {"Si": 0.0, "O": 0.41, "Hf": 0.58, "Sc": 0.0, "B": 0.0}, "threshold_shift_V": -0.691, "largest_force_left_eV_per_angstrom": 0.094, "dopants": {"B": {"effective_coordination_number": 2.95, "oxygen_bond_angstrom": 1.367, "share_of_its_oxygens_on_Si": 0.28, "share_of_its_oxygens_on_Hf": 0.56}, "Sc": {"effective_coordination_number": 5.53, "oxygen_bond_angstrom": 2.108, "share_of_its_oxygens_on_Si": 0.27, "share_of_its_oxygens_on_Hf": 0.63}}, "Si_O_Si_bridges": 41, "oxygens_on_one_Si": 13, "O_O_bonds": 0}, "structure_from_the_learned_potentials": {"cell_angstrom": [10.5, 10.5, 30.0], "elements": "Si Si Si O O O O O Si O O O O O O O O O Si O Si O O O Si O O O O O Si O Si O O Si Si O Si Si Si O O O Si O O O Si O O Si O Si Si O O O O O O O O Si O O O Si Si O Si Si Hf O O Hf Hf O Hf O O O O O O Hf O Hf O Hf Hf O O Hf Hf O O O O Hf O O Hf O O O O Hf Hf Hf O Hf O O O O O Hf O O O O O Hf O Hf Hf O Hf O O O Hf O Hf O O O O O Hf O O O O Sc O B O Sc O O O O O B O B O O O O Sc Sc Sc B O O B B O Sc O O", "tags": "101000110010010110110100101010110101100011110110011011010001100101011000122122212221121222221212122211121121112211112121112121221111222221211121111111111111111111111111111111", "positions_angstrom": [[4.858, 8.31, 11.298], [5.356, 6.507, 6.014], [5.521, 1.654, 9.365], [4.18, 5.397, 5.852], [1.628, 4.806, 5.781], [1.114, 8.47, 7.948], [4.79, 2.585, 10.477], [4.635, 2.059, 14.662], [8.049, 5.33, 6.225], [6.78, 2.412, 8.678], [8.318, 0.792, 15.169], [6.089, 2.103, 6.161], [2.906, 4.525, 8.077], [2.556, 2.91, 12.13], [0.042, 10.028, 6.149], [0.129, 4.628, 12.156], [4.679, 6.869, 12.036], [6.75, 5.894, 5.42], [2.718, 5.594, 9.266], [5.905, 9.182, 12.123], [1.043, 8.726, 6.355], [5.555, 7.947, 9.883], [2.514, 9.02, 5.796], [9.442, 9.755, 8.482], [1.052, 1.817, 9.492], [4.476, 9.098, 7.7], [3.454, 9.05, 10.911], [7.927, 3.803, 6.734], [1.567, 0.543, 10.36], [8.487, 1.21, 6.93], [0.046, 4.459, 10.597], [2.442, 2.655, 9.453], [0.017, 8.71, 9.105], [8.587, 7.871, 15.889], [3.513, 2.834, 6.14], [3.292, 3.08, 10.754], [8.476, 3.314, 14.984], [0.571, 7.324, 5.695], [4.574, 1.642, 6.513], [4.758, 7.742, 8.534], [5.351, 3.498, 14.286], [0.066, 2.845, 10.248], [6.021, 0.413, 10.252], [6.728, 0.905, 13.016], [0.358, 5.767, 6.134], [1.296, 5.413, 9.98], [0.827, 8.715, 10.503], [5.62, 6.753, 7.596], [9.351, 6.058, 8.66], [2.874, 5.603, 13.333], [9.197, 4.955, 9.82], [4.083, 9.208, 6.119], [3.628, 4.879, 10.668], [3.077, 1.863, 15.375], [9.804, 0.37, 7.353], [9.558, 7.452, 9.38], [4.896, 7.964, 5.394], [0.142, 5.61, 7.755], [4.504, 1.344, 8.118], [9.271, 2.822, 13.704], [10.108, 5.694, 17.056], [0.369, 1.413, 8.057], [4.37, 0.25, 5.695], [4.064, 5.414, 12.288], [9.456, 5.36, 5.399], [4.709, 4.57, 15.329], [3.315, 7.041, 8.7], [1.955, 9.664, 11.129], [6.79, 0.001, 11.646], [8.207, 6.273, 7.546], [3.06, 4.377, 6.453], [7.349, 2.369, 7.142], [2.536, 5.42, 15.266], [9.895, 5.237, 24.55], [6.399, 8.044, 24.605], [6.34, 1.046, 19.082], [1.149, 9.195, 24.174], [9.897, 10.486, 24.551], [8.146, 3.944, 24.178], [8.097, 2.216, 19.067], [1.147, 7.725, 22.783], [1.146, 5.2, 22.592], [2.896, 5.237, 24.545], [8.975, 7.699, 18.603], [6.63, 7.588, 17.813], [2.897, 1.361, 23.075], [9.828, 1.906, 21.011], [8.149, 9.194, 24.178], [6.394, 2.794, 24.606], [6.396, 1.358, 23.08], [1.146, 3.945, 24.173], [8.145, 2.473, 22.792], [4.664, 2.185, 18.944], [2.898, 6.611, 23.075], [8.367, 8.321, 20.399], [4.655, 10.45, 22.593], [4.958, 10.154, 19.498], [2.898, 8.047, 24.601], [4.652, 5.201, 22.594], [4.647, 3.944, 24.176], [9.277, 0.309, 17.273], [1.992, 5.505, 18.569], [1.197, 8.576, 20.81], [8.148, 7.724, 22.789], [1.874, 7.089, 15.974], [6.369, 4.392, 20.492], [8.146, 5.197, 22.595], [2.715, 7.594, 17.71], [7.61, 9.179, 17.262], [8.275, 3.7, 20.358], [4.65, 7.725, 22.787], [9.895, 1.358, 23.078], [2.852, 7.285, 21.124], [2.308, 3.232, 14.984], [1.105, 7.772, 18.977], [6.421, 7.498, 20.798], [8.146, 10.448, 22.596], [3.129, 0.613, 18.736], [6.396, 5.235, 24.552], [9.965, 9.613, 20.516], [2.985, 1.774, 20.994], [9.944, 6.985, 20.943], [1.145, 10.45, 22.591], [4.658, 3.256, 20.633], [9.9, 8.046, 24.601], [4.437, 8.562, 20.642], [4.651, 9.195, 24.176], [1.145, 2.474, 22.784], [10.385, 6.056, 19.056], [4.274, 4.847, 19.174], [6.254, 1.812, 21.003], [10.332, 4.249, 20.042], [6.398, 6.608, 23.079], [4.648, 2.475, 22.786], [9.896, 6.609, 23.077], [6.398, 10.485, 24.554], [2.898, 10.487, 24.544], [8.252, 5.313, 19.044], [2.895, 2.797, 24.599], [6.211, 5.154, 17.143], [1.163, 2.723, 20.596], [2.682, 9.711, 20.316], [9.897, 2.796, 24.603], [4.334, 7.457, 19.037], [2.546, 0.564, 14.555], [6.329, 0.574, 14.986], [6.419, 0.392, 17.096], [2.922, 4.932, 19.366], [8.696, 4.915, 15.395], [5.903, 6.074, 19.161], [1.871, 9.771, 12.728], [2.906, 9.515, 17.606], [8.822, 9.09, 13.791], [6.83, 9.132, 15.191], [0.555, 1.12, 13.372], [10.033, 5.199, 15.791], [6.861, 3.171, 14.738], [8.919, 1.221, 16.331], [0.54, 4.889, 14.979], [8.369, 10.448, 11.401], [4.008, 6.125, 16.713], [9.026, 2.599, 16.387], [0.812, 3.268, 13.37], [9.619, 0.722, 19.297], [9.034, 0.508, 13.185], [5.064, 5.311, 16.486], [2.607, 4.182, 20.479], [3.184, 1.594, 16.92], [1.645, 0.334, 13.558], [8.117, 8.645, 14.812], [1.138, 1.406, 19.087], [8.015, 6.227, 17.117], [5.105, 4.255, 12.852], [7.723, 9.951, 19.303]]}, "structure_after_r2SCAN": {"cell_angstrom": [10.5, 10.5, 30.0], "elements": "Si Si Si O O O O O Si O O O O O O O O O Si O Si O O O Si O O O O O Si O Si O O Si Si O Si Si Si O O O Si O O O Si O O Si O Si Si O O O O O O O O Si O O O Si Si O Si Si Hf O O Hf Hf O Hf O O O O O O Hf O Hf O Hf Hf O O Hf Hf O O O O Hf O O Hf O O O O Hf Hf Hf O Hf O O O O O Hf O O O O O Hf O Hf Hf O Hf O O O Hf O Hf O O O O O Hf O O O O Sc O B O Sc O O O O O B O B O O O O Sc Sc Sc B O O B B O Sc O O", "tags": "101000110010010110110100101010110101100011110110011011010001100101011000122122212221121222221212122211121121112211112121112121221111222221211121111111111111111111111111111111", "positions_angstrom": [[4.833, 8.432, 11.3], [5.356, 6.507, 6.014], [5.487, 1.716, 9.364], [4.18, 5.397, 5.852], [1.628, 4.806, 5.781], [1.114, 8.47, 7.948], [4.768, 2.705, 10.434], [4.483, 2.398, 14.706], [8.049, 5.33, 6.225], [6.78, 2.412, 8.678], [8.125, 1.129, 15.148], [6.089, 2.103, 6.161], [2.906, 4.525, 8.077], [2.509, 3.044, 12.114], [0.042, 10.028, 6.149], [0.057, 4.779, 12.113], [4.6, 7.007, 12.038], [6.75, 5.894, 5.42], [2.688, 5.614, 9.244], [5.919, 9.264, 12.119], [1.043, 8.726, 6.355], [5.515, 8.014, 9.891], [2.514, 9.02, 5.796], [9.442, 9.755, 8.482], [1.029, 1.858, 9.494], [4.476, 9.098, 7.7], [3.425, 9.188, 10.969], [7.927, 3.803, 6.734], [1.512, 0.6, 10.378], [8.487, 1.21, 6.93], [0.011, 4.507, 10.571], [2.426, 2.68, 9.454], [0.017, 8.71, 9.105], [8.358, 8.222, 15.909], [3.513, 2.834, 6.14], [3.264, 3.162, 10.747], [8.325, 3.644, 14.941], [0.571, 7.324, 5.695], [4.574, 1.642, 6.513], [4.758, 7.742, 8.534], [5.196, 3.82, 14.289], [0.051, 2.891, 10.258], [5.912, 0.465, 10.262], [6.555, 1.094, 12.977], [0.358, 5.767, 6.134], [1.259, 5.438, 9.941], [0.825, 8.753, 10.507], [5.62, 6.753, 7.596], [9.351, 6.058, 8.66], [2.671, 5.821, 13.216], [9.15, 4.946, 9.79], [4.083, 9.208, 6.119], [3.576, 4.974, 10.635], [2.902, 2.188, 15.319], [9.804, 0.37, 7.353], [9.575, 7.444, 9.389], [4.896, 7.964, 5.394], [0.142, 5.61, 7.755], [4.504, 1.344, 8.118], [9.149, 3.101, 13.7], [9.82, 6.138, 17.016], [0.369, 1.413, 8.057], [4.37, 0.25, 5.695], [3.912, 5.583, 12.242], [9.456, 5.36, 5.399], [4.533, 4.953, 15.244], [3.315, 7.041, 8.7], [1.903, 9.744, 11.166], [6.712, 0.14, 11.657], [8.207, 6.273, 7.546], [3.06, 4.377, 6.453], [7.349, 2.369, 7.142], [2.304, 5.805, 15.17], [9.541, 5.778, 24.494], [6.044, 8.585, 24.549], [6.004, 1.511, 18.997], [0.794, 9.736, 24.118], [9.543, 11.028, 24.495], [7.792, 4.486, 24.123], [7.761, 2.681, 18.99], [0.793, 8.267, 22.728], [0.791, 5.742, 22.536], [2.542, 5.779, 24.49], [8.619, 8.181, 18.585], [6.3, 7.961, 17.712], [2.543, 1.903, 23.02], [9.462, 2.413, 20.954], [7.795, 9.736, 24.123], [6.04, 3.336, 24.55], [6.042, 1.9, 23.025], [0.792, 4.487, 24.118], [7.79, 3.015, 22.736], [4.334, 2.659, 18.876], [2.544, 7.153, 23.02], [8.028, 8.808, 20.389], [4.301, 10.992, 22.537], [4.612, 10.626, 19.432], [2.544, 8.589, 24.545], [4.298, 5.743, 22.538], [4.293, 4.486, 24.12], [9.006, 0.671, 17.283], [1.664, 5.993, 18.537], [0.857, 9.037, 20.722], [7.793, 8.266, 22.734], [1.683, 7.513, 15.808], [6.052, 4.856, 20.443], [7.792, 5.739, 22.54], [2.392, 8.01, 17.622], [7.345, 9.547, 17.263], [7.939, 4.142, 20.301], [4.295, 8.267, 22.732], [9.54, 1.9, 23.022], [2.498, 7.754, 21.05], [2.148, 3.553, 14.901], [0.76, 8.246, 18.885], [6.066, 7.975, 20.748], [7.792, 10.99, 22.54], [2.786, 1.063, 18.693], [6.042, 5.777, 24.497], [9.629, 10.093, 20.49], [2.645, 2.265, 20.937], [9.609, 7.47, 20.89], [0.791, 10.992, 22.536], [4.321, 3.721, 20.571], [9.546, 8.588, 24.546], [4.086, 9.028, 20.562], [4.296, 9.736, 24.12], [0.79, 3.015, 22.728], [10.045, 6.525, 19.016], [3.941, 5.334, 19.171], [5.919, 2.285, 20.933], [9.997, 4.729, 20.007], [6.044, 7.15, 23.024], [4.293, 3.017, 22.73], [9.542, 7.151, 23.021], [6.043, 11.026, 24.498], [2.544, 11.029, 24.488], [7.94, 5.765, 18.982], [2.541, 3.339, 24.544], [5.92, 5.493, 17.14], [0.818, 3.204, 20.54], [2.339, 10.191, 20.287], [9.543, 3.338, 24.547], [4.001, 7.928, 18.96], [2.466, 0.869, 14.476], [6.134, 0.913, 14.951], [6.162, 0.797, 17.042], [2.586, 5.42, 19.343], [8.496, 5.251, 15.337], [5.582, 6.535, 19.118], [1.756, 9.934, 12.755], [2.558, 9.938, 17.589], [8.652, 9.409, 13.808], [6.63, 9.486, 15.174], [0.444, 1.332, 13.324], [9.808, 5.567, 15.784], [6.712, 3.488, 14.69], [8.704, 1.567, 16.31], [0.351, 5.2, 15.036], [8.29, 10.696, 11.408], [3.697, 6.404, 16.706], [8.852, 2.941, 16.354], [0.703, 3.461, 13.358], [9.282, 1.189, 19.269], [8.904, 0.802, 13.191], [4.784, 5.638, 16.46], [2.256, 4.66, 20.443], [2.896, 1.974, 16.871], [1.544, 0.555, 13.517], [7.92, 8.989, 14.819], [0.79, 1.872, 19.047], [7.698, 6.582, 17.056], [4.952, 4.449, 12.814], [7.361, 10.401, 19.29]]}, "run_times": ["melt and quench of 2 cells with the learned potential PET-MAD, 64 runs (174 atoms): 3,039 to 5,379 s each on 4 vCPUs (AMD EPYC).", "r²SCAN relaxation, 127 runs (174 atoms): 98 to 826 s each on 16 vCPUs (AMD EPYC, Intel Xeon).", "HSE06 single point, 4 runs (174 atoms): 584 to 919 s each on 16 vCPUs (AMD EPYC, Intel Xeon)."]}